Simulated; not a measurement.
{"formula": "Li2MgSnCl6", "space_group": "R3", "property": "effective masses", "method": {"name": "r²SCAN without spin–orbit coupling or phonons, as the bare bands' conductivity masses, averaged over each edge's carriers at 300 K", "program": "The DFT code and BoltzTraP2 26.3.1", "known_error": "We have no test on bands as narrow as its holes', whose masses depend strongly on the functional, and whose real carriers often hop as small polarons, while in our tests the electrons' masses of 12 semiconductors were 8% off HSE06's."}, "notes": ["A carrier's mass is the harmonic mean over directions.", "The distance to the next band is the least at one k-point, among the states within 0.1 eV of the edge.", "Spin–orbit coupling on its heavy atoms can change the masses markedly.", "Coordinates of k are in the reciprocal axes of the conventional cell.", "The remaining notes are on the crystal's structure and ground state.", "The gap of a halide in r²SCAN is typically 25 to 35% too narrow, by our tests."], "values": {"electron_mass_mₑ": 1.2, "electron_masses_by_direction_mₑ": {"in the ab plane": 0.94, "along c": 2.9}, "electron_density_of_states_mass_mₑ": 1.3, "effective_density_of_conduction_states_at_300_K_per_cm3": 3.7e+19, "conduction_bottom_at": "zone-boundary point k = (0, 0, 1.5)", "distance_to_the_next_conduction_band_eV": 0.62, "hole_mass_mₑ": 5.2, "hole_masses_by_direction_mₑ": {"in the ab plane": 5.3, "along c": 5.1}, "hole_density_of_states_mass_mₑ": 9.9, "effective_density_of_valence_states_at_300_K_per_cm3": 7.8e+20, "valence_top_at": "near k = (0, 0.19, 1.47)", "distance_to_the_next_valence_band_eV": 1.28}, "structure": {"cell": {"a": 6.565, "c": 17.994}, "sites": [["Li", "3a", 0, 0, 0], ["Li", "3a", 0, 0, 0.4929], ["Mg", "3a", 0, 0, 0.6898], ["Sn", "3a", 0, 0, 0.1979], ["Cl", "9b", 0.0044, 0.335, 0.7591], ["Cl", "9b", 0.0182, 0.6257, 0.2663]], "relaxed_in": "r²SCAN", "starting_structure": "a calculated one from the Alexandria database"}, "ground_state": {"method": "r²SCAN", "program": "dft", "energy_above_hull_meV_per_atom": 45, "magnetic_order": "none"}, "run_times": {"this_property": ["r²SCAN single point with band energies, 3 runs (10 atoms, 50 k-points): from 8 s (bands at 1 k-point) to 21 s (bands at 70 k-points) on 4 vCPUs (Intel Xeon), summing to 43 s.", "r²SCAN single point with band energies, 3 runs (10 atoms, 50 k-points): from 13 s (bands at 320 k-points) to 21 s (bands at 279 k-points) on 16 vCPUs, summing to 47 s.", "BoltzTraP2, band interpolation and Boltzmann transport (10 atoms, 3 bands, 356 irreducible k-points): 4 s on 4 vCPUs (AMD EPYC).", "Together these used 16 vCPU-minutes."]}}